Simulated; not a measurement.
{"formula": "Na3Y2TiTe6", "space_group": "C2/m", "property": "band gap", "method": {"name": "HSE06, without phonons or spin–orbit coupling, but for the values that name the coupling", "program": "dft", "known_error": "In our tests on 44 magnetic insulators of 3d metals, HSE06 missed the measured gap, mostly an edge of absorption, by 0.7 eV on average, and was usually too wide."}, "notes": ["Whether the gap is direct is judged in the zone of the magnetic cell, which is twice as large as the crystal's primitive cell and folds its bands.", "HSE06 can hold up moments and open a false gap in a compound that is really a metal, as many with one d electron or a mixed valence are.", "That is with the moments along c, and is only an estimate, since a magnet's band edges may be other states in the two methods.", "The remaining notes are on the crystal's structure and ground state.", "r²SCAN+rVV10 can choose the wrong magnetic order, or give one to a crystal that really has none."], "structure": {"cell": {"a": 7.449, "b": 12.923, "c": 7.818, "beta": 108.38}, "sites": [["Na", "2a", 0, 0, 0], ["Na", "4g", 0, 0.3273, 0], ["Y", "4h", 0, 0.1679, 0.5], ["Ti", "2d", 0, 0.5, 0.5], ["Te", "4i", 0.2627, 0, 0.7262], ["Te", "8j", 0.2359, 0.3418, 0.7301]], "relaxed_in": "r²SCAN+rVV10", "starting_structure": "a calculated one from the Alexandria database"}, "values": {"band_gap_eV": 1.42, "gap_type": "indirect", "least_direct_gap_eV": 1.82, "band_gap_with_spin_orbit_eV": 1.4}, "ground_state": {"method": "r²SCAN+rVV10", "program": "dft", "energy_above_hull_meV_per_atom": 22, "band_gap_eV": 0.59, "band_gap_with_spin_orbit_eV": 0.57, "magnetic_order": "antiferromagnetic"}, "notes_on_the_results": {"notes": ["The gap with spin–orbit coupling is HSE06's, less the 0.02 eV that the coupling takes from the gap in r²SCAN+rVV10 on this structure.", "The remaining notes are on the crystal's structure and ground state.", "Against the structure on which the magnetic orders were first compared, the lowest one's relaxation shifts atoms by up to 0.05 Å."]}, "run_times": {"this_property": ["HSE06 single point with band energies (24 atoms, 12 k-points, bands at 4 k-points, spin-polarised): 90 s on 32 vCPUs (Intel Xeon)."]}}